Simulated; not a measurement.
{"formula": "NaScZrO4", "space_group": "Pmc2_1", "property": "effective masses", "method": {"name": "r²SCAN without spin–orbit coupling or phonons, as the bare bands' conductivity masses, averaged over each edge's carriers at 300 K", "program": "The DFT code and BoltzTraP2 26.3.1", "known_error": "In our tests against HSE06 with spin–orbit coupling, r²SCAN's mean masses were 8% off for the electrons of 12 semiconductors and 13% off for the holes of nine, which were mostly too light."}, "notes": ["A carrier's mass is the harmonic mean over directions.", "The distance to the next band is the least at one k-point, among the states within 0.1 eV of the edge.", "Coordinates of k are in the reciprocal axes of the conventional cell.", "The remaining notes are on the crystal's structure and ground state.", "The gap in r²SCAN is typically 20 to 30% too narrow, by our tests."], "values": {"electron_mass_mₑ": 2.0, "electron_masses_by_direction_mₑ": {"along a": 0.73, "along c": 12, "along b": 46}, "electron_density_of_states_mass_mₑ": 4.0, "effective_density_of_conduction_states_at_300_K_per_cm3": 2e+20, "conduction_bottom_at": "zone-boundary point k = (0, 0.5, 0)", "distance_to_the_next_conduction_band_eV": 0.0, "hole_mass_mₑ": 2.2, "hole_masses_by_direction_mₑ": {"along b": 1.0, "along a": 4.0, "along c": 7.5}, "hole_density_of_states_mass_mₑ": 3.5, "effective_density_of_valence_states_at_300_K_per_cm3": 1.7e+20, "valence_top_at": "Γ", "distance_to_the_next_valence_band_eV": 0.0}, "structure": {"cell": {"a": 3.192, "b": 11.227, "c": 9.517}, "sites": [["Na", "2a", 0, 0.1071, 0], ["Na", "2b", 0.5, 0.3971, 0.4902], ["Sc", "2a", 0, 0.1375, 0.6746], ["Sc", "2a", 0, 0.359, 0.1685], ["Zr", "2b", 0.5, 0.1434, 0.3246], ["Zr", "2b", 0.5, 0.3613, 0.8152], ["O", "2a", 0, 0.0351, 0.2636], ["O", "2a", 0, 0.2651, 0.3645], ["O", "2a", 0, 0.3256, 0.6731], ["O", "2a", 0, 0.4055, 0.9521], ["O", "2b", 0.5, 0.0947, 0.5363], ["O", "2b", 0.5, 0.1769, 0.8174], ["O", "2b", 0.5, 0.2354, 0.1323], ["O", "2b", 0.5, 0.4685, 0.2278]], "relaxed_in": "r²SCAN", "starting_structure": "a calculated one from the Materials Project"}, "ground_state": {"method": "r²SCAN", "program": "dft", "energy_above_hull_meV_per_atom": 15, "magnetic_order": "none"}, "run_times": {"this_property": ["r²SCAN single point with band energies, 5 runs (28 atoms, 24 k-points): from 14 s (bands at 40 k-points) to 2.5 min (bands at 320 k-points) on 16 vCPUs (Intel Xeon), summing to 6.9 min.", "r²SCAN single point with band energies (28 atoms, 24 k-points, bands at 1 k-point): 18 s on 4 vCPUs (Intel Xeon).", "BoltzTraP2, band interpolation and Boltzmann transport (28 atoms, 10 bands, 406 irreducible k-points): 5 s on 4 vCPUs (Intel Xeon).", "Together these used 1.9 vCPU-hours."]}}